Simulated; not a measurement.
{"formula": "Ba2InO4", "space_group": "I4/mmm", "property": "magnetic ground state among collinear orders", "method": {"name": "r²SCAN", "program": "dft", "known_error": "On oxides and halides that come out as metals without a U in our tests, it told rightly whether a magnet has a net moment or is an antiferromagnet in 25 of 44, and gave moments to 32 of 38 that have no magnetic order. Its competing phases and elements may have used one too. Put on one zero, their energies agreed within 0.13 meV per atom in nine of ten, but about one magnetic run in fifty ended in another state."}, "notes": ["The moments are spins alone, and a site's is that within a sphere whose radius is about 0.4 of its atom's shortest bond.", "A label such as O1 counts that element's sites, in the structure's order.", "Without a U, r²SCAN can turn an insulating oxide or halide with moments into a metal.", "r²SCAN can give a metal moments that are too large, or that the real one lacks, and can choose the wrong order."], "caution": "Some of these results are doubtful; see the notes after them.", "values": {"magnetic_order": "ferromagnetic", "kind_of_order_is_decided_in_this_method": true, "net_moment_μB_per_formula_unit": 1.0, "magnetisation_T": 0.098, "site_moments_μB": {"In": 0.04, "O1": 0.21, "O2": 0.28}, "spin_polarisation_at_fermi_level_percent": -100, "whole_band_gap_of_the_insulating_spin_eV": 4.37, "list_of_orders": [{"order": "parallel spins", "energy_meV_per_magnetic_atom": 0}, {"order": "spins opposed in all of the O2–O2 pairs at 3.79 Å and none at 4.32 Å", "energy_meV_per_magnetic_atom": 4.8}, {"order": "spins opposed in half of the O2–O2 pairs at 3.79 Å and none at 4.32 Å (0.2 μB on only half of the O)", "energy_meV_per_magnetic_atom": 24}, {"order": "spins opposed in half of the O2–O2 pairs at 3.79 Å and all at 4.32 Å (0.2 μB on only half of the O)", "energy_meV_per_magnetic_atom": 26}]}, "structure": {"cell": {"a": 4.223, "c": 13.305}, "sites": [["Ba", "4e", 0, 0, 0.3566], ["In", "2a", 0, 0, 0], ["O", "4c", 0, 0.5, 0], ["O", "4e", 0, 0, 0.1625]], "relaxed_in": "r²SCAN", "starting_structure": "a calculated one from the Alexandria database"}, "ground_state": {"method": "r²SCAN", "program": "dft", "energy_above_hull_meV_per_atom": 64}, "notes_on_the_results": {"notes": ["By their coarse meshes of k-points, the list's energies can be several meV off.", "The polarisation is averaged over about 0.1 eV, and is negative since it favours the minority spin.", "This is the lowest state found from 13 collinear starts. The list's distances and energies, per O, are from rougher runs with fewer k-points, on the structure relaxed from parallel spins. With the full k-points, and relaxed only where that promised a gain, the best other state lies 5.1 meV per O higher. The list leaves out the state without moments, which lies at +28.", "It is a half-metal, with its gap in the majority spin."]}}